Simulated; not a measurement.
{"formula": "YTaB4", "space_group": "P6/mmm", "property": "electron–phonon coupling and superconductivity", "method": {"name": "Harmonic phonons and their coupling to the electrons by linear response in PBEsol, with spin–orbit coupling, and then the isotropic Eliashberg equations, with an assumed μ* of 0.13, the conventional value (arXiv:cond-mat/9604124), which we take at the phonons' root mean square energy", "program": "dft", "known_error": "In our tests on 11 heavy superconductors it gave 0.4 to 3.4 times the measured transition temperatures, and typically 0.8 times."}, "notes": ["The mesh of phonons stands for a supercell 13 Å wide. The electrons' smearing of 0.4 eV, with which the phonons were calculated, can hide a weak charge-density wave. For the sums over the Fermi surface, the phonons and their coupling were interpolated onto a much denser mesh.", "A transition temperature of zero means that none was found down to 0.1 K.", "It's in PBEsol since we don't run r²SCAN's linear response with spin–orbit coupling."], "caution": "Some of these results are doubtful; see the notes after them.", "values": {"electron_phonon_coupling_lambda": 0.19, "lambda_by_the_element_that_moves": {"Y": 0.03, "Ta": 0.06, "B": 0.1}, "three_lowest_branches_share_of_lambda_percent": 31, "most_strongly_coupled_share_of_the_zone_that_gives_half_of_lambda_percent": 36, "superconducting_temperature_K": 0.0, "superconducting_temperature_at_other_mu_star_K": {"0.10": 0, "0.16": 0}, "superconducting_temperature_anisotropic_K": 0.0, "sommerfeld_coefficient_with_phonon_enhancement_mJ_per_K2_per_mol_of_formula_units": 2.4, "states_of_both_spins_at_fermi_level_per_eV_per_atom": 0.14, "plasma_energy_eV": 4.4, "root_mean_square_fermi_speed_1e6_m_per_s": 0.72, "coupling_weighted_logarithmic_mean_phonon_energy_meV": 40, "coupling_weighted_root_mean_square_phonon_energy_meV": 57, "lambda_times_mean_square_phonon_energy_meV2": 620, "phonon_energy_below_which_half_of_lambda_lies_meV": 51, "highest_phonon_energy_meV": 100}, "structure": {"cell": {"a": 3.139, "c": 7.26}, "sites": [["Y", "1a", 0, 0, 0], ["Ta", "1b", 0, 0, 0.5], ["B", "4h", "1/3", "2/3", 0.2728]], "relaxed_in": "r²SCAN", "starting_structure": "a calculated one from the Open Quantum Materials Database"}, "ground_state": {"method": "r²SCAN", "program": "dft", "energy_above_hull_meV_per_atom": 0, "magnetic_order": "none"}, "notes_on_the_results": {"notes": ["The values aren't for the structure given, but for the one to which it relaxes again in PBEsol without spin–orbit coupling, where its volume is 1.8% smaller.", "With an eighth of the points on the mesh for the Fermi surface, λ comes out within 1%. The full mesh's density of states is within 3% of the converged one. The phonons' own mesh wasn't refined."]}, "run_times": {"this_property": ["PBEsol single point, 2 runs (6 atoms): 3 s (256 k-points) and 6 s (1,792 k-points) on 4 vCPUs.", "PBEsol relaxation (6 atoms, 720 k-points, 5 steps): 9 s on 4 vCPUs (Intel Xeon 6975P-C).", "PBEsol+SOC DFPT electron–phonon coupling with its ground state, Boltzmann resistivity and Eliashberg equations (6 atoms, 864 k-points, 32-point q-mesh, 10,976-point fine k- and q-mesh): 7.1 min on 60 vCPUs (Intel Xeon).", "Together these used 7.1 vCPU-hours."]}}